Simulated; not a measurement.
{"formula": "BiTeI", "space_group": "P3m1", "property": "the optical frequencies, with the atoms that move in each", "method": {"name": "lattice dynamics at Γ, starting from the crystal as relaxed in optB88-vdW", "program": "VASP 6.6.1", "run_in": "optB88-vdW", "as_run": ["VASP calculated the vibrations at Γ from displacements in optB88-vdW, for the relaxed crystal."], "in_general": "The harmonic frequencies at the zone centre of the primitive cell are calculated in the ground state's own method and magnetic order, for a metal or an insulator. They leave out the longitudinal shift, anharmonicity and the rest of the zone, so they can't show that a crystal is stable. Against 15 or more crystals' measurements, r²SCAN's and HSE06's highest frequency was typically 2 or 3% off, more if soft. Our DFT code gives the force constants, or VASP the forces on displaced atoms, from which our own scripts take them. The scripts impose the crystal's symmetry and the acoustic sum rule, and find the modes.", "caveats": ["It is sometimes given in P3, a subgroup of this structure's P3m1."]}, "notes": ["VASP calculated the vibrations at Γ from displacements in optB88-vdW, for the relaxed crystal."], "structure": {"cell": {"a": 4.404, "c": 6.972}, "sites": [["Bi", "1a", 0, 0, 0], ["Te", "1b", "1/3", "2/3", 0.2465], ["I", "1c", "2/3", "1/3", 0.6954]], "relaxed_in": "optB88-vdW", "starting_structure": "a calculated one from the Materials Project"}, "values": {"lowest_optical_vibration_at_Γ_in_cm⁻¹": 59, "highest_vibration_at_Γ_without_the_longitudinal_shift_in_cm⁻¹": 146}, "notes_on_the_results": {"notes": ["Optical vibrations at Γ in cm⁻¹, each with the element that has the largest share of its kinetic energy: 59 (×2, 66% I), 95 (71% I), 104 (×2, 72% Te), 146 (53% Te). In a polar crystal these are the transverse frequencies.", "Each element's frequency in cm⁻¹, if one of its atoms moved in every primitive cell, all in step, with the other atoms held, as a root mean square over sites and directions: Bi 76, Te 98 and I 65. The root mean square of all the frequencies at Γ, with the three acoustic ones as zero, is 81 cm⁻¹."]}, "run_times": {"this_calculation": ["VASP, optB88-vdW forces in one displaced cell for Γ phonons, 12 runs (3 atoms): from 50 s (240 k-points) to 1.9 min (847 k-points) on 16 vCPUs, summing to 17 min."]}}